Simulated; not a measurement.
{"formula": "K2Te", "space_group": "Fm-3m", "property": "relaxed structure and ground state", "method": {"name": "r²SCANh", "program": "dft", "in_general": "The crystal is relaxed with density functional theory in a plane-wave PAW code, using r²SCANh, a hybrid of r²SCAN with a tenth of exact exchange, with spin. DFT starts from a learned potential's guess (PET-MAD or PET-OMat) where that lies near the starting structure, and from the starting structure too where the guess goes far. A few collinear magnetic orders are tried wherever a moment survives, and the relaxation keeps the starting symmetry unless such an order lowers it. All this is at 0 K, for perfectly ordered crystals, without zero-point energy, spin–orbit coupling, a Hubbard U or long-range dispersion forces. Here r²SCAN relaxes each crystal first and searches its magnetic orders. r²SCANh then relaxes it again on a coarser k-mesh, and its energy is corrected to the usual mesh by the change that r²SCAN shows between the two. That leaves an error of about 2 meV per atom in an insulator, and up to 20 in a metal. Where both functionals give a crystal no moments and a gap of over 0.15 eV, and r²SCAN shows that the coarser mesh displaces its structure, that is corrected in the same way.", "caveats": ["Spin–orbit coupling, which is left out, may narrow this gap. In our tests on 257 tellurides, pooled over methods from PBE and r²SCAN to hybrids and G₀W₀, it took 0.2 eV off the gap in the median, and up to 0.6."]}, "structure": {"cell": {"a": 8.179}, "sites": [["K", "8c", 0.25, 0.25, 0.25], ["Te", "4a", 0, 0, 0]], "relaxed_in": "r²SCANh", "starting_structure": "a measured one from the Crystallography Open Database", "before_relaxation": {"space_group": "Fm-3m", "cell": {"a": 8.152}, "sites": [["K", "8c", 0.25, 0.25, 0.25], ["Te", "4a", 0, 0, 0]]}}, "values": {"volume_Å3_per_atom": 45.6, "density_g_per_cm3": 2.5, "formation_energy_eV_per_atom": -1.251, "band_gap_eV": 3.06, "least_direct_gap_eV": 3.11, "magnetic_order": "none"}, "measured": ["Measured at an unlisted temperature: a = 8.152 Å (Zintl et al., Zeitschrift für Elektrochemie und angewandte physikalische Chemie 40, 588, 1934; COD 1011377). Cells that old were often given in kX units, and so may be 0.2% too short. The relaxed volume is 1.0% larger."], "notes_on_the_results": {"notes": ["Relaxed K₂Te: space group Fm-3m, 3 atoms in the primitive cell, 45.60 Å³ per atom, 2.50 g/cm³", "Neighbours: K has 4 Te at 3.54 Å [KTe₄ tetrahedron]. Te has 8 K at 3.54 Å [TeK₈ cube].", "Formation energy: −1.251 eV per atom, from bcc K (space group Im-3m) and trigonal Te (space group P3_121).", "Magnetism: no moments.", "r²SCAN had relaxed the crystal to 45.65 Å³ per atom.", "Band gap (r²SCANh): 3.06 eV, indirect, from L to Γ. The least direct gap is 3.11 eV, at Γ. Spin–orbit coupling, which is left out, may narrow this gap. In our tests on 257 tellurides, pooled over methods from PBE and r²SCAN to hybrids and G₀W₀, it took 0.2 eV off the gap in the median, and up to 0.6. On this structure r²SCAN's gap is 2.59 eV, and its least direct gap is 2.65 eV."]}, "run_times": {"this_calculation": ["r²SCAN single point, 3 runs (3 atoms): from 3 s (7×7×7 k-mesh) to 4 s (4×4×4 k-mesh, spin-polarised) on 4 vCPUs (AMD EPYC), summing to 10 s.", "r²SCAN relaxation, 2 runs (3 atoms): 3 s (4×4×4 k-mesh, 4 steps) and 6 s (7×7×7 k-mesh, 2 steps) on 4 vCPUs.", "r²SCANh relaxation (3 atoms, 4×4×4 k-mesh, 3 steps): 11 s on 16 vCPUs (AMD EPYC).", "r²SCAN single point with band energies, 2 runs (3 atoms, 4×4×4 k-mesh): 3 s (bands at 33 k-points) and 3 s (bands at 12 k-points) on 4 vCPUs (AMD EPYC).", "r²SCANh single point with band energies (3 atoms, 4×4×4 k-mesh, bands at 1 k-point): 5 s on 16 vCPUs (AMD EPYC).", "Together these used 5.9 vCPU-minutes."]}}